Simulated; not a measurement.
{"property": "binding energies and charge levels of a defect pair", "host": "α-quartz SiO₂", "formula": "SiO2", "space_group": "P3_221", "defect": "Hf on a site of Si next to an interstitial Cu", "symbol": "Hf_Si–Cu_i", "method": "The defects' values and the gaps are calculated by DFT, and not measured. The main ones are the hybrid HSE06's, with PBE0's and r²SCAN's beside them where those were obtained. The program is the DFT code, a plane-wave PAW code, at 420 eV, with one mean-value k-point in each supercell. In every functional the cell is held at r²SCAN's lattice, and the host's sites and the distances between them are r²SCAN's. At each charge r²SCAN relaxed many starts in the small cell (sites, bonds made or broken, spins and random moves), and the best of those in the main cell. HSE06 then relaxed the best few at the charges that might be stable, with further starts where a carrier might settle on one atom. PBE0, whose gap is wider, relaxed HSE06's lowest states again. Charged cells have Kumagai and Oba's correction (Phys. Rev. B 89, 195205), by our own code, with the static permittivity. Band edges are the perfect crystal's in the same functional, a hybrid's from a coarse mesh plus r²SCAN's change to a fine one, and they aren't shifted to the measured gap. As a check of the size, r²SCAN's lowest structures were relaxed again in the large cell. There is no spin–orbit coupling, dispersion term or vibrational energy. Each run's spin is collinear and fixed. Open shells with no net spin were tried only on dangling bonds in a covalent crystal, or where some moments had turned over by themselves. Holes on separate anions were mostly tried only with parallel spins, so their net spin is undecided.", "known_error": "Against 60 measured levels of pairs, most of them in Si and none a deep one in an oxide, this method's HSE06 missed by 0.09 eV on average and by at most 0.42, so close levels or spins may be in the wrong order, and 14 of the 60 came out metastable or at or beyond a band's edge. Against 18 measured binding energies HSE06 missed by 0.21 eV on average and by at most 0.74, nearly always binding too strongly. Other functionals' values weren't checked against measurements. Levels in wide-gap oxides and nitrides are probably less sure, since they move with the share of exact exchange. The large cell moved about 95% of r²SCAN's levels and bindings by 0.09 eV or less, though it tends to move a layered host's further. Searching 61 defects again, with three times the random moves, found a lower state in HSE06 for 5 of them, by 0.2 to 0.5 eV, and at 7 of 183 stable charges.", "definitions": "The two parts are nearest neighbours of their kinds of site, and an interstitial lies beside its partner or on an atom beside it. A binding energy is the separate parts' energy less the pair's, so it's positive where they attract. At a fixed charge the parts share it in the cheapest way that their counted states allow, which may leave a hole (h⁺) or an electron (e⁻) to the crystal. At a given Fermi level each has its own stable charge, and electrons come and go at that level. A neutral defect is the lowest of its neutral state and its charged ones with their carriers given to the crystal, at the band's edge or self-trapped. Each charge has the lowest sites, shape and spin that were found for it, so a level may join states on unlike sites. Levels are thermodynamic. Stable charges, structures and unlabelled values are HSE06's. A level at or just beyond an edge is of a localised state, and may lie inside the real gap, above all where HSE06's is too narrow. Another functional's values are for the same charges, from its own valence band, and may lie outside its own gap. They're left out where no such state was obtained in it, or its lowest isn't counted. A state isn't counted if a carrier has over 30% of its weight spread on the far half of the atoms, so shallow, hydrogen-like levels are missing, and such a donor or acceptor shows as charged across the gap. Nor is one in which the host breaks down at an extreme charge, by joining its anions with more holes than the parts bring or by further atoms leaving their sites, though most that have a milder charge's shape do count, as do most pairs with v_O at +2. Such states weren't searched in full. A state's energy is its cell's less the perfect cell's, with its electrons exchanged at the valence band's top and no reservoir for its atoms. Its nearest atoms are in Å from its middle. An atom's moment is the spin in its share of the cell, which can be a neighbour's dangling bond's. A small v is a vacancy.", "notes_with_values_in_HSE06_unless_they_name_another_method": ["Some of these results are doubtful; see the notes after them."], "band_gap_eV": {"HSE06": 7.78, "PBE0": 8.55, "r2SCAN": 6.6}, "binding_energies": {"at_fixed_charge": [{"reaction": "Hf_Si(0) + Cu_i(+2) → Hf_Si–Cu_i(+2)", "binding_eV": {"HSE06": 0.36, "PBE0": 0.36, "r2SCAN": 0.36, "r2SCAN_in_the_large_cell": 0.26}}, {"reaction": "Hf_Si(0) + Cu_i(+1) → Hf_Si–Cu_i(+1)", "binding_eV": {"HSE06": 0.31, "PBE0": 0.31, "r2SCAN": 0.29, "r2SCAN_in_the_large_cell": 0.28}}, {"reaction": "Hf_Si(0) + Cu_i(-1) → Hf_Si–Cu_i(-1)", "binding_eV": {"HSE06": 1.0, "PBE0": 1.01, "r2SCAN": 1.04, "r2SCAN_in_the_large_cell": 1.13}}], "by_fermi_level_in_HSE06": [{"fermi_level": "the valence band's top", "reaction": "Hf_Si(0) + Cu_i(+2) → Hf_Si–Cu_i(+2)", "binding_eV": {"HSE06": 0.36}}, {"fermi_level": "mid-gap", "reaction": "Hf_Si(0) + Cu_i(+1) → Hf_Si–Cu_i(+1)", "binding_eV": {"HSE06": 0.31}}, {"fermi_level": "the conduction band's bottom", "reaction": "Hf_Si(0) + Cu_i(-1) → Hf_Si–Cu_i(-1)", "binding_eV": {"HSE06": 1.0}}], "between_neutral_defects_in_HSE06": {"binding_eV": {"HSE06": 0.72}, "with_their_carriers_in_the_crystal": []}}, "stable_charges_in_HSE06": [2, 1, -1], "charge_transition_levels": [{"transition": "(+2/+1)", "above_valence_band_eV": {"HSE06": 1.42, "PBE0": 1.81, "r2SCAN": 0.59, "r2SCAN_in_the_large_cell": 0.53}, "below_conduction_band_in_HSE06_eV": 6.37}, {"transition": "(+1/-1)", "above_valence_band_eV": {"HSE06": 5.51, "PBE0": 5.9, "r2SCAN": 4.58, "r2SCAN_in_the_large_cell": 4.55}, "below_conduction_band_in_HSE06_eV": 2.27}], "levels_of_metastable_charges_between": [{"transition": "(+1/0)", "above_valence_band_eV": {"HSE06": 6.06, "r2SCAN": 5.06}, "below_conduction_band_in_HSE06_eV": 1.73}, {"transition": "(0/-1)", "above_valence_band_eV": {"HSE06": 4.96, "r2SCAN": 4.09}, "below_conduction_band_in_HSE06_eV": 2.82}], "parts_alone": {"Hf_Si": {"stable_charges_in_HSE06": [0], "charge_transition_levels": [], "levels_at_or_just_beyond_an_edge_in_HSE06": [{"transition": "(0/-1)", "above_valence_band_eV": {"HSE06": 7.77, "PBE0": 8.18, "r2SCAN": 6.81, "r2SCAN_in_the_large_cell": 6.85}, "below_conduction_band_in_HSE06_eV": 0.01, "below_conduction_band_in_PBE0_eV": 0.37}]}, "Cu_i": {"stable_charges_in_HSE06": [2, 1, -1], "charge_transition_levels": [{"transition": "(+2/+1)", "above_valence_band_eV": {"HSE06": 1.38, "PBE0": 1.76, "r2SCAN": 0.52, "r2SCAN_in_the_large_cell": 0.55}, "below_conduction_band_in_HSE06_eV": 6.41}, {"transition": "(+1/-1)", "above_valence_band_eV": {"HSE06": 5.85, "PBE0": 6.25, "r2SCAN": 4.95, "r2SCAN_in_the_large_cell": 4.97}, "below_conduction_band_in_HSE06_eV": 1.93}], "levels_of_metastable_charges_between": [{"transition": "(+1/0)", "above_valence_band_eV": {"HSE06": 6.47, "r2SCAN": 5.47}, "below_conduction_band_in_HSE06_eV": 1.32}, {"transition": "(0/-1)", "above_valence_band_eV": {"HSE06": 5.24, "r2SCAN": 4.44}, "below_conduction_band_in_HSE06_eV": 2.54}]}}, "states": [{"method": "HSE06", "charge": 3, "stable_for_fermi_levels_eV": null, "net_spin_μB": 2, "structure": "One Hf lies between the sites, with 6 O at 1.86 to 2.81 Å. One Cu lies between the sites, with 4 O at 1.91 to 2.22 Å. A 4-fold site of Si is empty, 1.59 Å from the Hf and 2.31 Å from the Cu. Those two atoms are 3.48 Å apart. Its largest moments, in μB, are 0.94 on O and 0.79 on Cu.", "energy_eV": {"HSE06": -21712.734}, "of_which_Kumagai_Oba_correction_eV": 4.065}, {"method": "HSE06", "charge": 2, "stable_for_fermi_levels_eV": [0.0, 1.42], "net_spin_μB": 1, "structure": "One Hf lies 0.48 Å from a 4-fold site of Si, with 4 O at 1.88 to 2.02 Å. One Cu lies between the sites, with 4 O at 1.88 to 2.24 Å. Those two atoms are 2.97 Å apart. Its largest moments, in μB, are 0.77 on Cu.", "energy_eV": {"HSE06": -21713.597}, "of_which_Kumagai_Oba_correction_eV": 2.098, "nearest_atoms": ["Hf -1.42 0.10 0.44", "Cu 1.42 -0.10 -0.44", "O -2.40 1.50 1.22", "O -2.43 -1.18 -0.50", "O -0.12 0.88 -0.91", "O 3.11 -0.98 -0.25", "O 0.29 -0.58 1.24", "O 1.75 -1.36 -2.26"], "next_state_found": {"method": "HSE06", "higher_by_eV": {"HSE06": 0.09}, "net_spin_μB": 1, "structure": "One Cu lies between the sites, with 4 O at 1.87 to 2.33 Å. One Hf lies 0.65 Å from a 4-fold site of Si, with 5 O at 1.87 to 2.67 Å. Those two atoms are 3.00 Å apart. Its largest moments, in μB, are 0.77 on Cu."}}, {"method": "HSE06", "charge": 1, "stable_for_fermi_levels_eV": [1.42, 5.51], "net_spin_μB": 0, "structure": "One Hf lies 0.39 Å from a 4-fold site of Si, with 4 O at 1.90 to 1.97 Å. One Cu lies between the sites, with 4 O at 2.06 to 2.13 Å. Those two atoms are 2.76 Å apart.", "energy_eV": {"HSE06": -21712.179}, "of_which_Kumagai_Oba_correction_eV": 0.686, "nearest_atoms": ["Hf -1.38 -0.01 0.00", "Cu 1.38 0.01 0.00", "O -2.39 1.38 0.81", "O -2.42 -1.37 -0.81", "O -0.08 0.71 -1.28", "O -0.06 -0.73 1.27", "O 3.09 1.09 0.65", "O 3.09 -1.08 -0.64"], "next_state_found": {"method": "HSE06", "higher_by_eV": {"HSE06": 0.1}, "net_spin_μB": 0, "structure": "One Cu lies between the sites, with 4 O at 2.05 to 2.12 Å. One Hf lies 0.38 Å from a 4-fold site of Si, with 4 O at 1.90 to 1.96 Å. Those two atoms are 2.71 Å apart."}}, {"method": "HSE06", "charge": 0, "stable_for_fermi_levels_eV": null, "net_spin_μB": 1, "structure": "One Hf lies on a 4-fold site of Si, with 4 O at 1.93 to 1.98 Å and 1 Cu at 2.61 Å. One Cu lies between the sites, with 4 O at 2.13 to 2.64 Å, 1 Hf at 2.61 Å and 1 Si at 2.73 Å. Those two atoms are 2.61 Å apart. Its largest moments, in μB, are 0.43 on Cu, 0.20 on Hf, 0.11 on O and 0.10 on O.", "energy_eV": {"HSE06": -21706.123}, "of_which_Kumagai_Oba_correction_eV": 0}, {"method": "HSE06", "charge": -1, "stable_for_fermi_levels_eV": [5.51, 7.78], "net_spin_μB": 0, "structure": "One Si lies between the sites, with 4 O at 1.56 to 1.67 Å. One O lies between the sites, with 1 Si at 1.56 Å and 1 Hf at 2.04 Å. One Cu lies between the sites, with 3 O at 2.07 to 2.68 Å and 1 Si at 2.20 Å. One Hf lies on a 4-fold site of Si, with 5 O at 1.94 to 2.04 Å. A 4-fold site of Si is empty, 1.04 Å from the Si, 2.60 Å from the O and 1.74 Å from the Cu. A 2-fold site of O is empty, 2.63 Å from the Si, 4.17 Å from the O and 1.11 Å from the Cu. The two empty sites are 1.61 Å apart.", "energy_eV": {"HSE06": -21701.16}, "of_which_Kumagai_Oba_correction_eV": -0.002, "nearest_atoms": ["Si 0.50 -0.16 0.21", "O 1.51 -0.89 -0.73", "Cu -1.91 0.71 1.09", "Hf 1.33 -1.51 -2.67", "Si -1.41 2.38 2.44", "O 0.47 1.39 -0.19", "O -1.03 -0.79 -0.04", "O 0.82 -0.32 1.80", "O 0.54 0.08 -3.47", "O 1.35 -2.68 -4.27", "O -0.17 -2.55 -1.89", "O 3.30 -1.53 -2.46"], "next_state_found": {"method": "HSE06", "higher_by_eV": {"HSE06": 0.15}, "net_spin_μB": 0, "structure": "One Si lies between the sites, with 4 O at 1.55 to 1.67 Å. One O lies between the sites, with 1 Si at 1.55 Å and 1 Hf at 2.03 Å. One Cu lies between the sites, with 3 O at 2.12 to 2.75 Å and 2 Si at 2.21 to 2.71 Å. One Hf lies on a 4-fold site of Si, with 5 O at 1.93 to 2.03 Å. A 4-fold site of Si is empty, 1.20 Å from the Si, 2.75 Å from the O and 1.59 Å from the Cu. A 2-fold site of O is empty, 2.79 Å from the Si, 4.33 Å from the O and 1.02 Å from the Cu. The two empty sites are 1.61 Å apart."}}], "search": {"charges_tried": [-3, -2, -1, 0, 1, 2, 3], "r2SCAN_relaxations_in_the_small_cell": 406, "r2SCAN_relaxations_in_the_main_cell": 50, "HSE06_relaxations": 21}, "host_crystal": {"lattice": "relaxed in r²SCAN", "primitive_cell_Å": ["4.9208 0.0000 0.0000", "-2.4604 4.2615 0.0000", "0.0000 0.0000 5.4165"], "atoms_Å": ["Si 2.3079 0.0000 3.6110", "Si -1.1539 1.9987 1.8055", "Si 1.3064 2.2628 0.0000", "O -1.0889 3.1153 2.9720", "O 0.3069 1.7608 1.1665", "O 0.7820 3.6469 4.7775", "O 3.2424 0.6146 2.4444", "O 1.3715 1.1462 4.2499", "O 2.7673 2.5007 0.6389"], "static_permittivity_in_r2SCAN_xx_yy_zz": [4.4, 4.4, 4.6], "supercells": {"small": {"atoms": 72, "nearest_image_Å": 10.1}, "main": {"atoms": 144, "nearest_image_Å": 13, "matrix": [[-2, 1, 0], [-2, -3, 0], [2, 1, 2]], "k_point": [0.23, -0.23, -0.25]}, "large": {"atoms": 288, "nearest_image_Å": 16.9}}}, "notes_on_the_results": {"notes_with_values_in_HSE06_unless_they_name_another_method": ["Hf_Si–Cu_i(-1) has more of the host's atoms off their sites than at +1, so its further carriers may be held by the rearranged host as much as by the defect.", "Hf_Si(-2) has a state in which atoms of the host have left their sites to take the further electrons, which isn't counted. It would lie under the more positive charges for a Fermi level above 7.18 eV.", "Cu_i(-1) has more of the host's atoms off their sites than at +1, so its further carriers may be held by the rearranged host as much as by the defect."]}, "run_times": ["search of many r²SCAN relaxations, four at a time, in the small cell, 10 runs (72 to 73 atoms): 669 to 2,340 s each on 16 vCPUs (AMD EPYC).", "r²SCAN relaxation, in the main cell, 51 runs: 29 to 254 s each on 8 vCPUs (AMD EPYC, Intel Xeon).", "HSE06 band edges, in the primitive cell (9 atoms): 14 s on 32 vCPUs (AMD EPYC).", "r²SCAN band edges, in the primitive cell, 2 runs (9 atoms): 5 to 16 s each on 32 vCPUs (AMD EPYC).", "HSE06 relaxation, in the main cell, 22 runs: 5 to 19 s each on one H100.", "r²SCAN relaxation, in the large cell: 27 s on 32 vCPUs (AMD EPYC).", "r²SCAN relaxation, in the large cell, 3 runs: 6 to 9 s each on one H100.", "PBE0 relaxation, in the main cell, 4 runs: 5 to 9 s each on one H100.", "PBE0 band edges, in the primitive cell (9 atoms): 12 s on 32 vCPUs (AMD EPYC)."]}